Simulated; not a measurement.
{"formula": "La2Zr2O7", "space_group": "Fd-3m", "property": "a first look at the mean thermal expansion and, from orthorhombic up, each axis's", "method": {"name": "quasi-harmonic phonons in a learned potential, starting from the crystal as relaxed in r²SCAN", "program": "the learned potential PET-OMat", "settings": {"potential": "PET-OMat"}, "run_in": "PET-OMat", "by_quantity": ["bulk modulus: PET-OMat, Reuss's bound at 300 K, on a structure that the potential relaxed and DFT didn't", "Grüneisen parameter, linear thermal expansion: PET-OMat, quasi-harmonic to first order, on a structure that the potential relaxed and DFT didn't, at 300 K", "heat capacity: PET-OMat, quasi-harmonic to first order, at constant pressure, on a structure that the potential relaxed and DFT didn't, at 300 K", "mean linear thermal expansion: PET-OMat, quasi-harmonic to first order, on a structure that the potential relaxed and DFT didn't"], "in_general": "The potential, not DFT, relaxes the crystal, whose phonons are calculated with it pulled and pushed. Grüneisen's relation gives the expansion, at the volume of 0 K. A potential's phonons can change erratically with strain. Which axis expands most is often wrong. The potential gives the forces and stresses. Our own scripts relax the crystal and take its compliance and force constants by finite differences, phonopy interpolates those, and the scripts sum over the modes.", "caveats": ["This first-order formula was chosen here over the full quasi-harmonic one because it matched measured expansions better, and this crystal may have been among those compared."]}, "notes": ["Thermal expansion, quasi-harmonic to first order, in the learned potential PET-OMat, which learned PBE. The potential itself relaxed the crystal, to 14.54 Å³ per atom, and every value here is for that structure, which DFT didn't relax. The phonons are on a dense mesh, with the crystal pulled and pushed a little. It leaves out electrons, spins, defects, melting and other changes of phase, and any anharmonicity beyond the modes' shift with strain."], "structure": {"origin_choice": 2, "cell": {"a": 10.814}, "sites": [["La", "16c", 0, 0, 0], ["Zr", "16d", 0.5, 0.5, 0.5], ["O", "8a", 0.125, 0.125, 0.125], ["O", "48f", 0.4184, 0.125, 0.125]], "relaxed_in": "r²SCAN", "starting_structure": "a measured one from the Crystallography Open Database"}, "values": {"mean_linear_thermal_expansion_at_300_K_by_a_learned_potential_in_10⁻⁶/K": 12.1, "mean_linear_thermal_expansion_from_300_to_1000_K_by_a_learned_potential_in_10⁻⁶/K": 13.2, "mean_Grüneisen_parameter_at_300_K_by_a_learned_potential": 2.35, "thermal_pressure_coefficient_at_300_K_by_a_learned_potential_in_MPa/K": 5.5, "Reuss_bulk_modulus_at_300_K_by_a_learned_potential_in_GPa": "147.3 (and 154.8 at 0 K without vibrations)", "heat_capacity_at_constant_pressure_at_300_K_by_a_learned_potential_in_J/(K·mol_of_atoms)": 21.1, "thermal_expansion_along_a_at_300_K_by_a_learned_potential_in_10⁻⁶/K": 12.1, "thermal_expansion_along_b_at_300_K_by_a_learned_potential_in_10⁻⁶/K": 12.1, "thermal_expansion_along_c_at_300_K_by_a_learned_potential_in_10⁻⁶/K": 12.1}, "notes_on_the_results": {"notes": ["At 300 K the mean linear coefficient is 12.1 × 10⁻⁶/K. The mean coefficient is 7.6 at 100 K, 10.8 at 200 K, 12.8 at 400 K, 13.1 at 500 K, 13.4 at 700 K, 13.6 at 1000 K and 13.7 at 1300 K, and averages 13.2 from 300 to 1000 K. The modes and the stiffness are kept as at 0 K, so a real crystal's coefficient usually rises further when hot.", "At 300 K the coefficient is the mean Grüneisen parameter, 2.35, times the heat capacity, 2.34 J/(K cm³), over three times the bulk modulus, 151.3 GPa by Reuss's bound, all at the volume that zero-point motion gives at 0 K. The first two multiply to the thermal pressure coefficient, by which the pressure rises at fixed volume: 5.50 MPa/K.", "The lowest third of the modes, at 117 cm⁻¹ on average and with 46% of their kinetic energy on La, have a Grüneisen parameter of 3.53, and add 7.1 × 10⁻⁶/K to the mean coefficient. For the middle third (271 cm⁻¹, 71% on O) those are 1.68 and 3.0, and for the highest (494 cm⁻¹, 95% on O) 1.47 and 2.0.", "Zero-point motion changes the static crystal's volume by +0.66%, and warming to 300 K by a further +0.75%. That takes the bulk modulus from the static crystal's 154.8 GPa to 147.3. The heat capacity at 300 K is 20.6 J/(K·mol of atoms) at constant volume, and 21.1 at constant pressure."]}, "run_times": {"this_calculation": ["The learned potential PET-OMat, relaxation (22 atoms): 14 s on 4 vCPUs (AMD EPYC).", "The learned potential PET-OMat, relaxation, and quasi-harmonic phonons in supercells (22-atom unit cell): 2.8 min on 4 vCPUs (AMD EPYC).", "Together these used 12 vCPU-minutes."]}}